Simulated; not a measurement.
{"formula": "La2AgAl5", "space_group": "Cmcm", "property": "Bader charges", "method": {"name": "r²SCAN, with Bader's analysis of the density", "program": "our DFT code", "known_error": "In our tests on over 100 crystals, our DFT code's and VASP's mean charges of an element differed by 0.01 e in the median, and by about 0.3 e at most, in perchlorates, where our DFT code's match a calculation with all the electrons."}, "notes": ["Sites are numbered by element in the order of the structure's list, and are given only where an element's atoms differ by 0.05 e or more.", "A Bader charge is not an oxidation state: in a salt it's usually smaller, and in an alloy it also counts how the atoms share the space.", "Our own script averages the atoms' charges, and gives any maximum of the density on a bond between two like atoms of a non-metal or metalloid to those atoms.", "Electrons between the atoms, as in an electride, count as an atom's unless the density has a maximum there."], "values": {"mean_charges_e": {"La": 1.33, "Ag": -1.57, "Al": -0.22}, "charges_of_unlike_sites_e": {"La1": 1.41, "La2": 1.26, "Al1": 0.07, "Al2": -0.45, "Al3": -0.14}, "mean_basin_volumes_Å3": {"La": 23.9, "Ag": 30.3, "Al": 20.2}}, "structure": {"cell": {"a": 4.505, "b": 17.1, "c": 9.298}, "sites": [["La", "4a", 0, 0, 0], ["La", "4c", 0, 0.2029, 0.25], ["Ag", "4c", 0, 0.556, 0.25], ["Al", "4c", 0, 0.4042, 0.25], ["Al", "8f", 0, 0.1862, 0.6083], ["Al", "8f", 0, 0.3533, 0.5221]], "relaxed_in": "r²SCAN", "starting_structure": "a calculated one from the Alexandria database"}, "ground_state": {"method": "r²SCAN", "program": "our DFT code", "energy_above_hull_meV_per_atom": 80, "magnetic_order": "none"}, "run_times": {"this_property": ["Our DFT code, r²SCAN single point with Bader charges (16 atoms, 270 k-points): 17 s on 16 vCPUs (AMD EPYC)."]}}